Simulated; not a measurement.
{"formula": "Ni3AuN", "space_group": "Pmmm", "property": "plasma frequency and Fermi velocity", "method": {"name": "r²SCAN", "program": "The DFT code and BoltzTraP2 26.3.1", "known_error": "In our tests on 28 metals, its plasma frequencies missed the measured ones by 13% in the median and were mostly too high, most of all in the magnets Fe and FeSn, at 1.7 and 2.6 times the measured."}, "notes": ["BoltzTraP2 interpolated the bands from 567 irreducible k-points. The sums over the Fermi surface are at 300 K, without spin–orbit coupling. The plasma frequency is Drude's, unscreened. All electrons are taken to have one mean free path λ, which isn't calculated. Correlations that make electrons heavier are left out."], "values": {"plasma_frequency_eV": 3.72, "rms_fermi_velocity_1e5_m_per_s": 3.19, "resistivity_times_mean_free_path_1e-16_ohm_m2": 12.7, "lowest_plasma_frequency_eV": 3.35, "highest_plasma_frequency_eV": 4.32, "resistivity_times_mean_free_path_along_best_axis_1e-16_ohm_m2": 10.1, "resistivity_times_mean_free_path_along_worst_axis_1e-16_ohm_m2": 15.3}, "structure": {"cell": {"a": 2.819, "b": 3.674, "c": 5.401}, "sites": [["Ni", "1a", 0, 0, 0], ["Ni", "2t", 0.5, 0.5, 0.2393], ["Au", "1c", 0, 0, 0.5], ["N", "1e", 0, 0.5, 0]], "relaxed_in": "r²SCAN", "starting_structure": "a calculated one from the Alexandria database"}, "ground_state": {"method": "r²SCAN", "program": "dft", "energy_above_hull_meV_per_atom": 94, "magnetic_order": "none"}, "notes_on_the_results": {"notes": ["The plasma frequency is 4.32 eV along b, 3.41 along c and 3.35 along a, with a root mean square of 3.72. On their own k-mesh, these sums have 0.58 states per eV and atom at the Fermi level.", "The resistivity times λ is 10.1 × 10⁻¹⁶ Ω m² along b, 13.7 along c and 15.3 along a, with a harmonic mean of 12.7.", "The remaining notes are on the crystal's structure and ground state.", "The crystal lies 94 meV per atom above another structure of this formula, one built by analogy with a form of Ni₃CuN, in space group Pm-3m."]}, "run_times": {"this_property": ["r²SCAN single point with band energies, 3 runs (5 atoms, 792 k-points): from 15 s (bands at 230 k-points) to 26 s (bands at 320 k-points) on 4 vCPUs (Intel Xeon), summing to 66 s.", "BoltzTraP2, band interpolation and Boltzmann transport, 2 runs (5 atoms, 5 bands): 4 s (230 irreducible k-points) and 4 s (567 irreducible k-points) on 4 vCPUs (AMD EPYC).", "Together these used 4.9 vCPU-minutes."]}}